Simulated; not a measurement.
{"formula": "ZnGe2F6", "space_group": "C2/c", "property": "effective masses", "method": {"name": "r²SCAN without spin–orbit coupling or phonons, as the bare bands' conductivity masses, averaged over each edge's carriers at 300 K", "program": "The DFT code and BoltzTraP2 26.3.1", "known_error": "We have no test on bands as narrow as its holes', whose masses depend strongly on the functional, and whose real carriers often hop as small polarons, while in our tests the electrons' masses of 12 semiconductors were 8% off HSE06's."}, "notes": ["A carrier's mass is the harmonic mean over directions.", "The distance to the next band is the least at one k-point, among the states within 0.1 eV of the edge.", "Coordinates of k are in the reciprocal axes of the conventional cell.", "The remaining notes are on the crystal's structure and ground state.", "The gap of a halide in r²SCAN is typically 25 to 35% too narrow, by our tests."], "structure": {"cell": {"a": 9.24, "b": 11.02, "c": 5.406, "beta": 104.39}, "sites": [["Zn", "4e", 0, 0.07, 0.25], ["Ge", "8f", 0.1536, 0.3712, 0.145], ["F", "8f", 0.1011, 0.3731, 0.4565], ["F", "8f", 0.1196, 0.0631, 0.6118], ["F", "8f", 0.139, 0.2014, 0.1584]], "relaxed_in": "r²SCAN", "starting_structure": "a calculated one from the Alexandria database"}, "values": {"electron_mass_mₑ": 2.1, "electron_masses_by_direction_mₑ": {"at 20° from the normal to the ab plane": 1.3, "along b": 2.2, "at 20° from a": 5.2}, "electron_density_of_states_mass_mₑ": 2.8, "effective_density_of_conduction_states_at_300_K_per_cm3": 1.2e+20, "conduction_bottom_at": "Γ", "distance_to_the_next_conduction_band_eV": 0.31, "hole_mass_mₑ": 4.4, "hole_masses_by_direction_mₑ": {"at 9° from the normal to the bc plane": 2.3, "at 9° from c": 6.8, "along b": 10}, "hole_density_of_states_mass_mₑ": 7.0, "effective_density_of_valence_states_at_300_K_per_cm3": 4.7e+20, "valence_top_at": "near k = (0.71, 0, −0.41)", "distance_to_the_next_valence_band_eV": 0.0}, "ground_state": {"method": "r²SCAN", "program": "dft", "energy_above_hull_meV_per_atom": 111, "magnetic_order": "none"}, "run_times": {"this_property": ["r²SCAN single point with band energies, 6 runs (18 atoms, 45 k-points): from 7 s (bands at 33 k-points) to 37 s (bands at 320 k-points) on 16 vCPUs (AMD EPYC), summing to 1.7 min.", "BoltzTraP2, band interpolation and Boltzmann transport (18 atoms, 5 bands, 615 irreducible k-points): 25 s on 4 vCPUs (AMD EPYC).", "Together these used 29 vCPU-minutes."]}}